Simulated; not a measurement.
{"material": "amorphous SiO₂/largely crystalline HfO₂ with an oxide layer of 50% Lu and 50% Tl", "family": "dipole layers between amorphous silica and largely crystalline hafnia", "design": {"dopant": "Tl", "codopant": "Lu", "share": 50}, "added_cations_1e14_per_cm2": {"Lu": 3.63, "Tl": 3.63}, "method": "Learned potentials made this structure. NEP89 quenched the two films, and PET-MAD relaxed them, and then, with every mass set to 25 u, melted the middle of the stack at 5000 K, held it at 3200 K for 4.5 ps, cooled it to 1400 K in 9 ps and then to 100 K, and relaxed it. r²SCAN at 500 eV (PAW, Γ point, dipole correction) then relaxed it for up to 12 steps, towards 0.12 eV/Å. Atoms tagged 0 stayed where the potentials put them, and those tagged 2 moved as one body. The undoped stacks' and crystalline oxides' values were calculated beforehand in the DFT code, with the same PAW files. A threshold shift is the vacuum step of a blank, which is the same stack with a layer of HfO₂, less this stack's.", "check_against_measurements": "This method missed its check: for six elements, differences between mean shifts were 0.32 V off, where 0.25 was allowed and predicting no change gives 0.44. That supports a large change's direction, and not its size. The other quantities are unchecked. No measured shift was compared for Lu. No measured shift was compared for Tl.", "limits": "There is no silicon channel, gate metal or fixed charge, and the layer was put at the interface by hand. The potentials have no explicit long-range electrostatics. PET-MAD's energies favour large dipoles more than r²SCAN's do, so it probably exaggerates differences between layers. The slab's free faces can set its gap. The melt's height is fixed by an assumed volume for each oxide, which the added thickness mostly repeats.", "note": "This is one small glass. Its step scatters from glass to glass by 0.6 to 1.2 V, depending on the layer, so only the mean of many is a prediction. A state's shares are as the DFT code divides it among the atoms, and another division would give other shares.", "zero_of_the_shifts": "The blank only adds HfO₂ to HfO₂, which should shift nothing, yet its vacuum step lies 0.26 ± 0.05 V from that of the stack with no layer, for an unknown cause. So the zero of these shifts is unsure by about that much, and those from the blank were mostly more negative than the measured ones.", "threshold_shift_of_all_cells_V": {"mean": -0.734, "standard_error": 0.084, "cells": 125, "mean_from_the_stack_with_no_layer": -0.454}, "r2SCAN": {"vacuum_step_hafnia_less_silica_eV": 1.796, "slab_gap_eV": 1.907, "highest_filled_state_shares": {"Si": 0.0, "O": 0.95, "Hf": 0.05, "Lu": 0.0, "Tl": 0.0}, "lowest_empty_state_shares": {"Si": 0.03, "O": 0.37, "Hf": 0.0, "Lu": 0.0, "Tl": 0.6}, "threshold_shift_V": -3.58, "largest_force_left_eV_per_angstrom": 0.102, "dopants": {"Lu": {"effective_coordination_number": 4.97, "oxygen_bond_angstrom": 2.19, "share_of_its_oxygens_on_Si": 0.5, "share_of_its_oxygens_on_Hf": 0.57}, "Tl": {"effective_coordination_number": 4.06, "oxygen_bond_angstrom": 2.73, "share_of_its_oxygens_on_Si": 0.68, "share_of_its_oxygens_on_Hf": 0.47}}, "Si_O_Si_bridges": 42, "oxygens_on_one_Si": 12, "O_O_bonds": 0}, "structure_from_the_learned_potentials": {"cell_angstrom": [10.5, 10.5, 29.0], "elements": "Si Si Si O O Si O Si O O O O O Si O Si O Si O O O Si O O Si O O O O O Si Si Si O Si Si O Si O O O O Si O Si O O O O O Si Si O O O Si Si O O O Si O O Si O O O O O O O O O O Hf O Hf Hf Hf O O Hf O O O O O O Hf Hf O Hf Hf O O Hf Hf O O Hf Hf Hf O O O Hf O Hf O Hf Hf O O O O O Hf O O Hf O O O O O O O O O O Hf O O O O O Hf O O Hf O O O Hf O O O Lu Lu O Lu Tl Lu Tl O O O Tl O Tl", "tags": "0111111110000101010111011111001000110011111001111100000000010000100101112111222211211221122121221212212121112212111211221111212112112221212222211111111111111111", "positions_angstrom": [[6.223, 4.49, 6.532], [6.094, 4.488, 9.628], [8.299, 2.543, 10.748], [6.095, 1.68, 12.716], [8.323, 6.894, 12.649], [1.367, 5.658, 10.694], [1.06, 4.922, 9.256], [4.617, 4.489, 16.645], [10.46, 5.785, 11.461], [4.187, 0.811, 5.882], [7.568, 8.087, 5.983], [6.368, 3.982, 8.06], [7.666, 4.291, 5.784], [2.237, 0.533, 15.311], [9.73, 7.758, 7.464], [4.685, 1.303, 12.032], [4.166, 2.169, 8.076], [7.442, 2.109, 13.605], [9.373, 4.705, 7.719], [8.555, 2.287, 12.33], [1.729, 0.05, 13.77], [2.677, 9.628, 12.809], [4.89, 8.663, 6.337], [2.78, 8.113, 13.265], [9.335, 6.995, 11.445], [6.17, 6.069, 10.07], [8.51, 6.996, 10.027], [6.736, 9.031, 10.487], [3.679, 10.112, 8.175], [10.27, 10.38, 7.192], [7.25, 10.273, 9.466], [9.988, 9.17, 8.206], [6.169, 7.696, 6.792], [6.127, 0.39, 8.357], [6.972, 7.483, 9.867], [3.979, 4.163, 11.579], [9.416, 6.224, 5.435], [9.2, 7.764, 5.93], [9.608, 3.174, 9.951], [2.472, 4.852, 11.517], [3.753, 2.644, 12.118], [10.304, 8.344, 11.23], [1.207, 8.603, 10.438], [8.571, 9.499, 8.883], [10.389, 3.931, 8.731], [4.092, 10.47, 12.711], [7.848, 1.098, 10.167], [7.138, 3.658, 10.543], [1.937, 7.132, 10.253], [3.639, 10.286, 15.558], [9.216, 4.729, 6.088], [3.746, 9.859, 6.555], [6.428, 7.874, 8.416], [5.076, 3.48, 5.927], [2.205, 9.547, 6.014], [0.645, 10.102, 5.859], [0.906, 2.618, 6.189], [0.977, 9.071, 8.826], [0.717, 1.18, 5.387], [4.579, 4.093, 10.06], [3.995, 2.358, 6.456], [5.842, 6.102, 6.494], [2.51, 2.918, 6.063], [4.596, 0.791, 8.838], [4.692, 0.953, 10.421], [0.59, 2.769, 7.809], [10.373, 3.712, 5.512], [2.071, 9.673, 11.244], [10.183, 8.895, 5.164], [2.244, 2.157, 15.353], [7.412, 9.049, 16.058], [4.832, 5.111, 12.527], [9.748, 4.838, 22.014], [1.171, 2.694, 18.09], [4.682, 1.78, 18.479], [3.185, 5.134, 17.208], [0.999, 0.703, 22.307], [6.248, 8.612, 23.404], [2.744, 3.365, 23.406], [6.248, 10.085, 22.015], [2.87, 0.284, 18.339], [0.847, 0.696, 18.225], [6.248, 2.113, 21.822], [2.447, 7.777, 18.547], [4.757, 5.7, 20.12], [4.496, 2.068, 23.779], [0.998, 2.073, 23.779], [4.534, 0.406, 20.21], [7.835, 0.476, 16.835], [9.748, 3.367, 23.407], [2.749, 10.088, 22.021], [9.339, 9.047, 19.687], [6.245, 3.364, 23.406], [4.666, 2.891, 16.809], [0.998, 7.321, 23.78], [9.751, 8.616, 23.408], [8.668, 4.095, 16.126], [2.748, 2.116, 21.821], [1.031, 0.051, 16.304], [4.498, 0.702, 22.306], [4.496, 5.95, 22.3], [6.443, 4.604, 19.54], [6.251, 7.362, 21.817], [6.149, 0.214, 17.964], [7.994, 2.069, 23.778], [2.874, 9.385, 19.757], [10.254, 3.362, 15.184], [1.847, 3.157, 20.028], [7.999, 7.319, 23.773], [0.997, 5.955, 22.304], [6.214, 9.669, 19.79], [0.994, 4.516, 23.833], [9.386, 10.367, 18.016], [3.626, 3.157, 19.395], [9.738, 7.379, 18.522], [4.496, 4.51, 23.828], [9.752, 5.506, 19.003], [0.906, 4.978, 20.068], [9.754, 2.118, 21.823], [2.749, 8.614, 23.406], [5.18, 7.702, 17.11], [5.629, 5.26, 17.737], [0.799, 9.47, 19.591], [8.004, 10.49, 20.285], [7.996, 4.511, 23.829], [6.255, 2.729, 19.209], [9.75, 10.088, 22.02], [8.076, 5.594, 20.271], [8.034, 4.911, 18.008], [6.247, 4.835, 22.014], [4.091, 6.71, 18.49], [1.067, 1.303, 20.233], [4.499, 7.317, 23.773], [2.747, 7.365, 21.82], [9.758, 7.367, 21.82], [4.63, 8.375, 19.701], [7.997, 5.95, 22.302], [5.435, 7.434, 14.165], [2.745, 4.838, 22.018], [7.998, 0.7, 22.306], [4.5, 9.758, 23.831], [7.996, 9.76, 23.832], [1.0, 9.764, 23.836], [1.438, 3.883, 16.142], [10.428, 4.96, 17.159], [7.733, 0.912, 14.666], [7.432, 3.575, 14.305], [3.585, 6.235, 13.941], [5.293, 9.011, 15.481], [8.119, 2.379, 16.952], [7.283, 7.102, 17.204], [2.257, 6.719, 7.5], [6.714, 5.748, 13.832], [9.217, 9.155, 14.162], [4.982, 5.03, 15.189], [7.942, 5.942, 15.53], [7.455, 8.292, 19.048], [0.991, 7.643, 16.531], [2.011, 5.104, 14.733], [0.806, 2.715, 13.048]]}, "structure_after_r2SCAN": {"cell_angstrom": [10.5, 10.5, 29.0], "elements": "Si Si Si O O Si O Si O O O O O Si O Si O Si O O O Si O O Si O O O O O Si Si Si O Si Si O Si O O O O Si O Si O O O O O Si Si O O O Si Si O O O Si O O Si O O O O O O O O O O Hf O Hf Hf Hf O O Hf O O O O O O Hf Hf O Hf Hf O O Hf Hf O O Hf Hf Hf O O O Hf O Hf O Hf Hf O O O O O Hf O O Hf O O O O O O O O O O Hf O O O O O Hf O O Hf O O O Hf O O O Lu Lu O Lu Tl Lu Tl O O O Tl O Tl", "tags": "0111111110000101010111011111001000110011111001111100000000010000100101112111222211211221122121221212212121112212111211221111212112112221212222211111111111111111", "positions_angstrom": [[6.223, 4.49, 6.532], [6.098, 4.5, 9.626], [8.3, 2.555, 10.745], [6.062, 1.819, 12.63], [8.247, 7.002, 12.534], [1.335, 5.705, 10.684], [1.034, 4.956, 9.244], [4.576, 4.722, 16.539], [10.438, 5.849, 11.448], [4.187, 0.811, 5.882], [7.568, 8.087, 5.983], [6.368, 3.982, 8.06], [7.666, 4.291, 5.784], [2.194, 0.759, 15.19], [9.73, 7.758, 7.464], [4.653, 1.389, 12.006], [4.166, 2.169, 8.076], [7.379, 2.246, 13.566], [9.373, 4.705, 7.719], [8.532, 2.329, 12.322], [1.686, 0.244, 13.645], [2.634, 9.771, 12.761], [4.89, 8.663, 6.337], [2.668, 8.252, 13.191], [9.329, 7.066, 11.402], [6.198, 6.078, 10.053], [8.546, 7.024, 9.954], [6.743, 9.039, 10.48], [3.679, 10.112, 8.175], [10.27, 10.38, 7.192], [7.255, 10.282, 9.471], [9.988, 9.17, 8.206], [6.169, 7.696, 6.792], [6.127, 0.39, 8.357], [6.996, 7.494, 9.867], [3.96, 4.225, 11.543], [9.416, 6.224, 5.435], [9.2, 7.764, 5.93], [9.605, 3.175, 9.933], [2.469, 4.918, 11.454], [3.697, 2.708, 12.063], [10.298, 8.408, 11.2], [1.212, 8.661, 10.447], [8.571, 9.499, 8.883], [10.389, 3.931, 8.731], [4.09, 10.543, 12.673], [7.863, 1.111, 10.148], [7.142, 3.665, 10.514], [1.92, 7.174, 10.232], [3.597, 10.51, 15.425], [9.216, 4.729, 6.088], [3.746, 9.859, 6.555], [6.428, 7.874, 8.416], [5.076, 3.48, 5.927], [2.205, 9.547, 6.014], [0.645, 10.102, 5.859], [0.906, 2.618, 6.189], [0.977, 9.071, 8.826], [0.717, 1.18, 5.387], [4.574, 4.124, 10.023], [3.995, 2.358, 6.456], [5.842, 6.102, 6.494], [2.51, 2.918, 6.063], [4.596, 0.791, 8.838], [4.688, 0.991, 10.404], [0.59, 2.769, 7.809], [10.373, 3.712, 5.512], [2.08, 9.778, 11.165], [10.183, 8.895, 5.164], [2.205, 2.384, 15.16], [7.418, 9.224, 15.961], [4.814, 5.201, 12.447], [9.653, 5.219, 21.831], [1.201, 2.961, 17.889], [4.655, 2.028, 18.336], [3.125, 5.364, 17.04], [0.904, 1.084, 22.124], [6.153, 8.993, 23.221], [2.649, 3.746, 23.223], [6.153, 10.467, 21.832], [2.783, 0.538, 18.21], [0.789, 0.972, 18.095], [6.152, 2.494, 21.638], [2.354, 8.034, 18.38], [4.649, 5.998, 19.958], [4.401, 2.45, 23.596], [0.903, 2.455, 23.596], [4.466, 0.684, 20.046], [7.789, 0.661, 16.782], [9.652, 3.748, 23.223], [2.654, 10.469, 21.838], [9.273, 9.303, 19.593], [6.15, 3.745, 23.223], [4.628, 3.124, 16.65], [0.903, 7.703, 23.597], [9.656, 8.997, 23.225], [8.664, 4.301, 16.036], [2.653, 2.497, 21.638], [0.975, 0.305, 16.168], [4.402, 1.083, 22.123], [4.4, 6.331, 22.116], [6.339, 4.843, 19.449], [6.156, 7.743, 21.634], [6.071, 0.439, 17.831], [7.898, 2.45, 23.594], [2.793, 9.638, 19.625], [10.233, 3.607, 15.023], [1.822, 3.482, 19.828], [7.904, 7.7, 23.59], [0.902, 6.336, 22.12], [6.134, 9.906, 19.689], [0.899, 4.897, 23.65], [9.368, 10.562, 17.896], [3.626, 3.434, 19.247], [9.659, 7.617, 18.394], [4.401, 4.891, 23.644], [9.657, 5.743, 18.879], [0.846, 5.27, 19.893], [9.659, 2.499, 21.64], [2.653, 8.995, 23.223], [5.123, 7.925, 16.904], [5.567, 5.506, 17.634], [0.739, 9.76, 19.507], [7.926, 10.772, 20.114], [7.901, 4.892, 23.646], [6.241, 2.975, 19.015], [9.655, 10.469, 21.836], [7.95, 5.942, 20.087], [7.98, 5.071, 17.889], [6.152, 5.216, 21.831], [4.014, 6.992, 18.319], [0.954, 1.671, 20.052], [4.404, 7.698, 23.59], [2.651, 7.746, 21.636], [9.663, 7.749, 21.637], [4.548, 8.636, 19.498], [7.901, 6.331, 22.119], [5.429, 7.66, 13.976], [2.649, 5.219, 21.835], [7.902, 1.081, 22.123], [4.405, 10.14, 23.648], [7.901, 10.141, 23.649], [0.905, 10.145, 23.653], [1.412, 4.121, 16.005], [10.384, 5.186, 17.031], [7.6, 1.037, 14.613], [7.372, 3.728, 14.206], [3.57, 6.414, 13.843], [5.304, 9.252, 15.301], [8.213, 2.532, 16.811], [7.24, 7.31, 17.119], [2.282, 6.771, 7.617], [6.679, 5.916, 13.772], [9.115, 9.317, 14.103], [4.971, 5.283, 15.097], [7.912, 6.144, 15.43], [7.39, 8.572, 18.91], [0.866, 7.927, 16.453], [1.978, 5.279, 14.529], [0.772, 2.887, 12.975]]}, "run_times": ["melt and quench of 2 cells with the learned potential PET-MAD, 64 runs (160 atoms): 1,968 to 5,215 s each on 4 vCPUs (AMD EPYC, Intel Xeon).", "r²SCAN relaxation, 125 runs (160 atoms): 128 to 1,288 s each on 16 vCPUs (AMD EPYC, Intel Xeon).", "HSE06 single point, 4 runs (160 atoms): 514 to 918 s each on 16 vCPUs (AMD EPYC, Intel Xeon)."]}